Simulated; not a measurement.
{"formula": "YPdIn2", "space_group": "Cmcm", "property": "Bader charges", "method": {"name": "r²SCAN, with Bader's analysis of the density", "program": "our DFT code", "known_error": "In our tests on over 100 crystals, our DFT code's and VASP's mean charges of an element differed by 0.01 e in the median, and by about 0.3 e at most, in perchlorates, where our DFT code's match a calculation with all the electrons."}, "notes": ["A Bader charge is not an oxidation state: in a salt it's usually smaller, and in an alloy it also counts how the atoms share the space.", "Our own script averages the atoms' charges, and gives any maximum of the density on a bond between two like atoms of a non-metal or metalloid to those atoms.", "Electrons between the atoms, as in an electride, count as an atom's unless the density has a maximum there."], "values": {"mean_charges_e": {"Y": 1.66, "Pd": -1.25, "In": -0.2}, "mean_basin_volumes_Å3": {"Y": 17.0, "Pd": 23.5, "In": 23.8}}, "structure": {"cell": {"a": 4.507, "b": 10.574, "c": 7.388}, "sites": [["Y", "4c", 0, 0.0746, 0.25], ["Pd", "4c", 0, 0.792, 0.25], ["In", "8f", 0, 0.3625, 0.0492]], "relaxed_in": "r²SCAN", "starting_structure": "a calculated one from the Alexandria database"}, "ground_state": {"method": "r²SCAN", "program": "our DFT code", "energy_above_hull_meV_per_atom": 8, "magnetic_order": "none"}, "notes_on_the_results": {"notes": ["The remaining notes are on the crystal's structure and ground state.", "The crystal lies 8 meV per atom above another structure of this formula, one built by analogy with a form of TbPdIn₂, in space group I4mm."]}, "run_times": {"this_property": ["Our DFT code, r²SCAN single point with Bader charges (8 atoms, 540 k-points): 20 s on 4 vCPUs (AMD EPYC)."]}}